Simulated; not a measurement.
{"formula": "YbTe", "space_group": "Fm-3m", "property": "relaxed structure and ground state", "method": {"name": "BLYP", "program": "dft", "in_general": "The crystal is relaxed with density functional theory in a plane-wave PAW code, using BLYP, a GGA functional, with spin. DFT starts from a learned potential's guess (PET-MAD or PET-OMat) where that lies near the starting structure, and from the starting structure too where the guess goes far. A few collinear magnetic orders are tried wherever a moment survives, and the relaxation keeps the starting symmetry unless such an order lowers it. All this is at 0 K, for perfectly ordered crystals, without zero-point energy, spin–orbit coupling, a Hubbard U or long-range dispersion forces."}, "notes": ["Yb's 4f electrons are in the valence. Functionals often place such levels poorly, and we haven't tested BLYP on them."], "structure": {"cell": {"a": 6.466}, "sites": [["Yb", "4a", 0, 0, 0], ["Te", "4b", 0.5, 0.5, 0.5]], "relaxed_in": "BLYP", "starting_structure": "a measured one from the Crystallography Open Database", "before_relaxation": {"space_group": "Fm-3m", "cell": {"a": 6.366}, "sites": [["Yb", "4a", 0, 0, 0], ["Te", "4b", 0.5, 0.5, 0.5]]}}, "values": {"volume_Å3_per_atom": 33.79, "density_g_per_cm3": 7.39, "formation_energy_eV_per_atom": -1.56, "band_gap_eV": 0.0, "magnetic_order": "none"}, "measured": ["Measured at an unlisted temperature: a = 6.366 Å (Colloques Internationaux du Centre National de la Recherche Scientifique 157, 397, 1967; COD 1540129). The relaxed volume is 4.8% larger."], "notes_on_the_results": {"notes": ["Relaxed YbTe: space group Fm-3m, 2 atoms in the primitive cell, 33.79 Å³ per atom, 7.39 g/cm³", "Neighbours: Yb has 6 Te at 3.23 Å [YbTe₆ octahedron]. Te has 6 Yb at 3.23 Å.", "Formation energy: −1.560 eV per atom, from fcc Yb (space group Fm-3m) and trigonal Te (space group P3_121).", "Magnetism: no moments. No lower state came from starting with parallel spins.", "Band gap (BLYP): none, or under 0.05 eV, as the valence and conduction bands touch or nearly do. The density of states at the Fermi level, averaged over about 0.1 eV, is 0.16 per eV per atom."]}, "run_times": {"this_calculation": ["BLYP single point, 4 runs (2 atoms): from 1 s (9×9×9 k-mesh, light settings) to 3 s (9×9×9 k-mesh, spin-polarised, light settings) on 4 vCPUs (Intel Xeon), summing to 9 s.", "BLYP relaxation, 2 runs (2 atoms): 4 s (11×11×11 k-mesh, 3 steps) and 5 s (15×15×15 k-mesh, 2 steps) on 4 vCPUs (Intel Xeon).", "BLYP single point with band energies, 3 runs (2 atoms, 9×9×9 k-mesh): from 2 s (bands at 108 k-points) to 4 s (bands at 332 k-points) on 4 vCPUs (Intel Xeon), summing to 8 s.", "Together these used 1.7 vCPU-minutes."]}}